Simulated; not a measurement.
{"formula": "IrPt2Ge4", "space_group": "C2/m", "property": "plasma frequency and Fermi velocity", "method": {"name": "r²SCAN", "program": "The DFT code and BoltzTraP2 26.3.1", "known_error": "In our tests on 28 metals, its plasma frequencies missed the measured ones by 13% in the median and were mostly too high, most of all in the magnets Fe and FeSn, at 1.7 and 2.6 times the measured."}, "notes": ["BoltzTraP2 interpolated the bands from 3692 irreducible k-points. The sums over the Fermi surface are at 300 K, without spin–orbit coupling. The plasma frequency is Drude's, unscreened. All electrons are taken to have one mean free path λ, which isn't calculated. Correlations that make electrons heavier are left out."], "values": {"plasma_frequency_eV": 3.7, "rms_fermi_velocity_1e5_m_per_s": 6.31, "resistivity_times_mean_free_path_1e-16_ohm_m2": 24.0, "lowest_plasma_frequency_eV": 2.25, "highest_plasma_frequency_eV": 4.83, "resistivity_times_mean_free_path_along_best_axis_1e-16_ohm_m2": 14.7, "resistivity_times_mean_free_path_along_worst_axis_1e-16_ohm_m2": 56.8}, "structure": {"cell": {"a": 12.179, "b": 3.471, "c": 6.26, "beta": 116.15}, "sites": [["Ir", "2a", 0, 0, 0], ["Pt", "4i", 0.2606, 0, 0.3058], ["Ge", "4i", 0.0874, 0, 0.4458], ["Ge", "4i", 0.3611, 0, 0.0334]], "relaxed_in": "r²SCAN", "starting_structure": "a calculated one from the Alexandria database"}, "ground_state": {"method": "r²SCAN", "program": "dft", "energy_above_hull_meV_per_atom": 38, "magnetic_order": "none"}, "notes_on_the_results": {"notes": ["The plasma frequency is 4.83 eV along b, 3.58 at 9° from c and 2.25 at 9° from the normal to the bc plane, with a root mean square of 3.70. On their own k-mesh, these sums have 0.22 states per eV and atom at the Fermi level.", "The resistivity times λ is 14.7 × 10⁻¹⁶ Ω m² along b, 25.5 at 5° from c and 56.8 at 5° from the normal to the bc plane, with a harmonic mean of 24.0."]}, "run_times": {"this_property": ["r²SCAN single point with band energies, 8 runs (7 atoms, 384 k-points): from 10 s (bands at 176 k-points) to 29 s (bands at 1,846 k-points) on 16 vCPUs (AMD EPYC), summing to 2.3 min.", "BoltzTraP2, band interpolation and Boltzmann transport, 3 runs (7 atoms, 5 bands): from 4 s (176 irreducible k-points) to 12 s (1,352 irreducible k-points) on 4 vCPUs (AMD EPYC), summing to 22 s.", "BoltzTraP2, band interpolation and Boltzmann transport (7 atoms, 5 bands, 3,692 irreducible k-points): 49 s on 32 vCPUs (AMD EPYC).", "Together these used 64 vCPU-minutes."]}}